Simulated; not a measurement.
{"formula": "Cs2RbNpBr6", "space_group": "P2_1/c", "property": "relaxed structure and formation energy", "method": {"name": "r²SCAN+U (U = 1 eV on Np)", "program": "dft", "known_error": "On 18 oxides and halides of Np and Pu in our tests, each left out of the fit of its elements' energies, it missed measured formation enthalpies by 0.04 eV per atom on average, but, partly against estimated enthalpies, it put some halides 0.05 to 0.27 too low."}, "notes": ["A learned potential took the relaxation's first steps, and DFT finished it. No distortion of lower symmetry was looked for, except any that an order of spins or orbitals brings, so the crystal may be unstable against one.", "The values with spin–orbit coupling rest on a further run, with no atom moved and the spins started along c. All the others leave it out.", "The hull is built from a list of measured and predicted phases of these elements, in the same method. Most of those were relaxed by a learned potential and then loosely by DFT, which in a few left the potential's cell as it was.", "The energies of the metals with a U, and of O₂, F₂ and Cl₂, each have a shift that is fitted to measured formation enthalpies.", "In our tests on halides, partly against estimated enthalpies, the method favoured trivalent Np too much, by up to 0.25 eV per atom, which bears on the energy above the hull.", "A label such as Br1 counts that element's sites, in the structure's order.", "The formation energy is relative to bcc Cs, bcc Rb, Np's fitted energy and solid Br₂.", "Our list of phases has no other structure of this formula, so none was compared.", "The moments on neptunium are the spins alone, without the orbital moment, which opposes the spin and is usually as large or larger. The real moments on neptunium, and their order, may be quite different, or they may vanish.", "Neptunium has no stable isotope, so this crystal is radioactive.", "The formation energy isn't corrected for spin–orbit coupling.", "In our tests on NpO₂ and PuO₂, the gap in r²SCAN+U was 0.9 to 1.4 eV too narrow (against the measured gaps in McCleskey et al., J. Appl. Phys. 113, 013515, 2013).", "With spin–orbit coupling a gap in r²SCAN+U is usually too narrow, so it needn't be nearer the real one than the gap without.", "r²SCAN+U can choose the wrong magnetic order, or give one to a crystal that really has none."], "caution": "Some of these results are doubtful; see the notes after them.", "structure": {"cell": {"a": 8.236, "b": 8.867, "c": 14.587, "beta": 124.78}, "sites": [["Cs", "4e", 0.2777, 0.0734, 0.7512], ["Rb", "2a", 0, 0, 0], ["Np", "2d", 0.5, 0, 0.5], ["Br", "4e", 0.1692, 0.0341, 0.2686], ["Br", "4e", 0.2617, 0.6795, 0.0485], ["Br", "4e", 0.3802, 0.2211, 0.052]], "relaxed_in": "r²SCAN+U (U = 1 eV on Np)", "before_relaxation": {"source": "a calculated one from the Alexandria database", "space_group": "P2_1/c", "cell": {"a": 8.394, "b": 8.887, "c": 14.689, "beta": 124.76}, "sites": [["Cs", "4e", 0.2742, 0.0674, 0.7513], ["Rb", "2a", 0, 0, 0], ["Np", "2d", 0.5, 0, 0.5], ["Br", "4e", 0.1706, 0.037, 0.272], ["Br", "4e", 0.2738, 0.6834, 0.0507], ["Br", "4e", 0.3808, 0.2263, 0.0548]]}}, "values": {"formation_energy_eV_per_atom": -2.041, "energy_above_hull_meV_per_atom": 10, "band_gap_eV": 2.86, "gap_is_direct": true, "least_direct_gap_eV": 2.86, "density_g_per_cm3": 4.05, "volume_Å3_per_atom": 43.75, "magnetic_order": "ferromagnetic", "kind_of_order_is_decided_in_this_method": false, "net_moment_μB_per_formula_unit": 4.0, "band_gap_with_spin_orbit_eV": 2.72, "dimensions_of_bonding": 3, "is_polar": false, "nearest_neighbours_Å": {"Np–Br": 2.9, "Rb–Br": 3.34, "Cs–Br": 3.64}, "neighbours": {"Cs": "8 Br at 3.64 to 4.19 Å [1 more Br at 4.82 Å]", "Rb": "6 Br (2 at 3.34 and 4 at 3.39 Å) [RbBr₆ octahedron]", "Np": "6 Br (2 at 2.90, 2 at 2.91 and 2 at 2.92 Å) [NpBr₆ octahedron]", "Br1": "1 Np at 2.90 Å, 1 Rb at 3.34 Å and 2 Cs at 3.64 and 3.65 Å", "Br2": "1 Np at 2.91 Å, 1 Rb at 3.39 Å and 3 Cs (1 at 3.65, 1 at 3.88 and 1 at 4.19 Å)", "Br3": "1 Np at 2.92 Å, 1 Rb at 3.39 Å and 3 Cs (1 at 3.71, 1 at 3.91 and 1 at 4.18 Å)"}, "lowest_mixture_of_other_formulas": [{"formula": "Cs3NpBr6", "space_group": "P2_1/c", "share_of_atoms": 0.667, "formation_energy_eV_per_atom": -2.063, "structure_is_by_analogy": true}, {"formula": "Rb2NpBr5", "space_group": "Pnma", "share_of_atoms": 0.267, "formation_energy_eV_per_atom": -2.038, "structure_is_by_analogy": true}, {"formula": "RbBr", "space_group": "Fm-3m", "share_of_atoms": 0.067, "formation_energy_eV_per_atom": -1.989, "structure_is_from": "the Materials Project"}], "energy_above_that_mixture_meV_per_atom": 10}, "notes_on_the_results": {"notes": ["The magnetic order is undecided, since the lowest states are too close to rank with confidence. The spins lie 8.2 Å or more apart and hardly couple, so they would be paramagnetic at all but the lowest temperatures.", "Occupations of the f shells' natural orbitals, out of 1 for each spin, with U = 1 eV on Np: Np, majority 1.00 × 4, 0.04 × 2, 0.01 and minority 0.04, 0.03 × 2, 0.01 × 3, 0.00. These 5f orbitals are found without spin–orbit coupling, which would mix them, so the real states are combinations of them.", "The electrons with a U may settle in several states, and this is the lowest that a search found in this cell.", "The band gap is direct, at Γ. Both edges of the gap belong to the majority spin. The conduction bands are as low at the zone-boundary point k = (0.5, 0, −1), to within 0.01 eV. Here k is in the reciprocal axes of the conventional cell."]}, "run_times": {"relaxation_and_ground_state": ["The learned potential PET-OMat, first guess at the structure, which DFT may not use (20 atoms): 9 s on 4 vCPUs (AMD EPYC).", "r²SCAN+U single point, 5 runs (20 atoms, spin-polarised): from 80 s (8 k-points, light settings) to 8.4 min (12 k-points) on 4 vCPUs (Intel Xeon), summing to 16 min.", "r²SCAN+U single point, 7 runs (spin-polarised, light settings): from 17 s (20 atoms, 12 k-points) to 77 s (40 atoms, 8 k-points) on 16 vCPUs, summing to 5.3 min.", "r²SCAN+U search for the lowest filling of the orbitals, 2 runs (20 atoms, 4 k-points, spin-polarised, light settings): 2.1 to 9.8 min each on 4 vCPUs (Intel Xeon).", "r²SCAN+U relaxation, 5 runs (spin-polarised): from 5.8 min (20 atoms, 54 k-points, 2 steps) to 32 min (40 atoms, 36 k-points, 2 steps) on 16 vCPUs (Intel Xeon), summing to 64 min.", "r²SCAN+U single point with band energies, 3 runs (20 atoms, spin-polarised): from 51 s (8 k-points, bands at 17 k-points) to 2.7 min (72 k-points, bands at 56 k-points) on 16 vCPUs (Intel Xeon), summing to 6.2 min.", "r²SCAN+U+SOC single point with band energies (20 atoms, 8 k-points, bands at 17 k-points): 15 min on 16 vCPUs (Intel Xeon).", "r²SCAN+U+SOC single point with band energies (20 atoms, 8 k-points, with a search for the band edges over many further k-points): 36 min on 32 vCPUs (Intel Xeon).", "Together these used 45 vCPU-hours."]}}